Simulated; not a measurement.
{"material": "amorphous SiO₂/largely crystalline HfO₂ with an oxide layer of 50% Dy and 50% Ga", "family": "dipole layers between amorphous silica and largely crystalline hafnia", "design": {"dopant": "Ga", "codopant": "Dy", "share": 50}, "added_cations_1e14_per_cm2": {"Dy": 3.63, "Ga": 3.63}, "method": "Learned potentials made this structure. NEP89 quenched the two films, and PET-MAD relaxed them, and then, with every mass set to 25 u, melted the middle of the stack at 5000 K, held it at 3200 K for 4.5 ps, cooled it to 1400 K in 9 ps and then to 100 K, and relaxed it. r²SCAN in our DFT code at 500 eV (PAW, Γ point, dipole correction) then relaxed it for up to 12 steps, towards 0.12 eV/Å. Atoms tagged 0 stayed where the potentials put them, and those tagged 2 moved as one body. The undoped stacks' and crystalline oxides' values were calculated beforehand in our DFT code, with the same PAW files. A threshold shift is the vacuum step of a blank, which is the same stack with a layer of HfO₂, less this stack's. The learned potential is poor for open 4f shells, so it melted Y in place of Dy, and only the DFT relaxation tells the two apart. There Dy is trivalent, with its 4f electrons held in the core, so their levels are left out of the gap.", "check_against_measurements": "This method missed its check: for six elements, differences between mean shifts were 0.32 V off, where 0.25 was allowed and predicting no change gives 0.44. That supports a large change's direction, and not its size. The other quantities are unchecked. Measured with Dy alone, in other stacks: about −0.25 V from a 1 nm cap, of which an unknown share reached the interface (Van Elshocht et al., Journal of Vacuum Science and Technology B 27, 209, 2009). No measured shift was compared for Ga.", "limits": "There is no silicon channel, gate metal or fixed charge, and the layer was put at the interface by hand. The potentials have no explicit long-range electrostatics. PET-MAD's energies favour large dipoles more than r²SCAN's do, so it probably exaggerates differences between layers. The slab's free faces can set its gap. The melt's height is fixed by an assumed volume for each oxide, which the added thickness mostly repeats.", "note": "This is one small glass. Its step scatters from glass to glass by 0.6 to 1.2 V, depending on the layer, so only the mean of many is a prediction. A state's shares are as our DFT code divides it among the atoms, and another division would give other shares.", "caution": "Some of these results are doubtful; see the notes after them.", "zero_of_the_shifts": "The blank only adds HfO₂ to HfO₂, which should shift nothing, yet its vacuum step lies 0.26 ± 0.05 V from that of the stack with no layer, for an unknown cause. So the zero of these shifts is unsure by about that much, and those from the blank were mostly more negative than the measured ones. This layer's mean shift is negative from the blank and positive from the stack with no layer, so the calculation doesn't show which way it moves a threshold.", "threshold_shift_of_all_cells_V": {"mean": -0.204, "standard_error": 0.069, "cells": 127, "mean_from_the_stack_with_no_layer": 0.061}, "r2SCAN": {"vacuum_step_hafnia_less_silica_eV": -1.763, "slab_gap_eV": 4.1, "highest_filled_state_shares": {"O": 0.95, "Si": 0.0, "Hf": 0.04, "Ga": 0.0, "Dy": 0.0}, "lowest_empty_state_shares": {"O": 0.4, "Si": 0.0, "Hf": 0.59, "Ga": 0.01, "Dy": 0.0}, "threshold_shift_V": 0.119, "largest_force_left_eV_per_angstrom": 0.196, "dopants": {"Dy": {"effective_coordination_number": 5.66, "oxygen_bond_angstrom": 2.256, "share_of_its_oxygens_on_Si": 0.24, "share_of_its_oxygens_on_Hf": 0.53}, "Ga": {"effective_coordination_number": 4.04, "oxygen_bond_angstrom": 1.873, "share_of_its_oxygens_on_Si": 0.27, "share_of_its_oxygens_on_Hf": 0.47}}, "Si_O_Si_bridges": 44, "oxygens_on_one_Si": 8, "O_O_bonds": 0}, "structure_from_the_learned_potentials": {"cell_angstrom": [10.5, 10.5, 29.0], "elements": "O Si Si O O Si Si O O Si O O Si O O O O O Si O O O O O O O O O Si O O Si O O O Si Si O O O Si O O O Si O O Si O O Si Si Si O Si O O O O Si O O Si Si Si O Si Si O O O O O O Hf O Hf Hf O O O O Hf Hf O Hf O O O O O O Hf Hf O O Hf Hf O O Hf O O Hf Hf O O O O Hf Hf O O Hf O O Hf O O O O O Hf O O Hf O Hf O Hf O O O O Hf O O O Hf O O O O Hf O O Ga Ga O Dy O Dy Dy O O Ga O O Dy O O Ga O O", "tags": "01110100000101101000111101010101000000001111011110100011100101011101100111221122212122111222121122112212222111121121112212121211122222121122112111111111111111111111", "positions_angstrom": [[0.079, 10.281, 7.704], [9.039, 1.972, 11.038], [6.811, 5.87, 10.649], [1.169, 3.482, 9.835], [1.404, 2.57, 7.501], [6.968, 3.104, 9.178], [5.028, 10.358, 7.069], [2.867, 2.865, 5.39], [10.083, 4.404, 7.724], [9.795, 4.608, 6.113], [2.537, 8.238, 8.473], [8.428, 2.965, 9.892], [1.362, 2.436, 5.879], [8.712, 8.427, 11.654], [4.09, 0.413, 10.722], [9.0, 10.304, 5.545], [7.513, 7.095, 9.862], [5.268, 10.115, 8.648], [1.043, 3.939, 8.3], [8.203, 4.44, 5.762], [8.619, 9.158, 9.078], [5.458, 6.681, 11.118], [2.814, 10.157, 12.941], [0.558, 8.834, 10.254], [4.459, 1.349, 6.765], [10.474, 9.919, 12.708], [0.972, 0.906, 5.489], [2.994, 6.591, 11.958], [0.024, 10.211, 6.067], [1.298, 4.652, 12.117], [4.045, 9.175, 6.536], [3.482, 0.882, 12.171], [6.815, 3.069, 7.545], [0.403, 8.743, 5.546], [2.076, 5.134, 7.906], [9.358, 0.05, 8.757], [3.682, 5.298, 8.128], [0.218, 3.483, 5.352], [10.279, 6.094, 5.663], [7.656, 1.917, 5.426], [4.18, 5.703, 11.259], [0.494, 7.288, 12.408], [7.48, 5.43, 12.073], [4.166, 3.858, 16.239], [0.621, 7.326, 6.286], [3.794, 5.302, 9.738], [4.867, 1.261, 12.947], [5.535, 0.339, 10.037], [6.598, 9.732, 10.723], [2.228, 7.192, 6.075], [10.056, 9.955, 14.281], [4.264, 2.882, 6.237], [7.805, 0.562, 6.291], [8.265, 0.832, 7.836], [10.369, 8.648, 11.719], [6.108, 1.849, 9.791], [6.518, 4.611, 9.663], [6.435, 10.212, 6.286], [4.238, 3.925, 7.494], [1.451, 6.187, 11.657], [4.31, 6.599, 7.374], [1.161, 6.397, 10.073], [3.308, 7.849, 7.084], [1.242, 3.16, 11.424], [1.131, 7.744, 9.147], [9.693, 0.767, 10.138], [7.058, 3.302, 5.974], [7.745, 8.637, 10.3], [4.626, 4.433, 12.127], [5.545, 3.432, 5.357], [0.199, 7.421, 7.87], [10.288, 2.59, 11.851], [9.611, 7.36, 20.069], [8.106, 3.266, 16.167], [4.196, 3.807, 22.122], [0.315, 3.81, 23.596], [6.113, 9.061, 19.661], [8.327, 3.851, 18.123], [5.612, 5.562, 21.639], [3.082, 5.557, 21.834], [2.756, 0.306, 23.645], [6.999, 0.29, 19.94], [6.86, 2.056, 23.222], [3.357, 3.675, 18.096], [8.334, 5.557, 21.834], [6.861, 9.055, 23.222], [6.461, 4.926, 17.375], [10.215, 0.299, 19.883], [6.192, 5.915, 14.338], [8.006, 7.305, 23.646], [5.565, 3.81, 23.594], [5.609, 2.06, 21.637], [5.983, 3.0, 16.214], [1.611, 9.054, 23.224], [4.586, 7.551, 15.988], [1.865, 7.498, 16.093], [1.611, 5.556, 23.225], [4.198, 7.307, 22.123], [2.021, 9.501, 18.456], [6.385, 3.047, 14.149], [1.611, 2.056, 23.222], [0.315, 0.31, 23.596], [4.388, 0.415, 19.979], [9.448, 3.807, 22.122], [9.447, 7.308, 22.122], [0.314, 7.311, 23.598], [0.36, 2.061, 21.639], [7.107, 2.113, 17.956], [9.892, 8.398, 17.693], [0.253, 5.641, 19.514], [5.659, 5.562, 19.469], [3.083, 9.056, 21.834], [4.072, 5.585, 18.22], [6.686, 1.003, 13.568], [8.006, 0.306, 23.645], [1.561, 7.115, 19.321], [8.407, 1.118, 16.669], [4.41, 3.722, 19.92], [2.756, 7.304, 23.647], [3.082, 2.058, 21.833], [6.991, 7.278, 19.02], [8.333, 9.057, 21.834], [3.484, 0.316, 18.067], [2.757, 3.806, 23.648], [2.176, 1.833, 18.458], [9.447, 0.308, 22.121], [4.896, 9.213, 18.128], [5.937, 1.956, 19.606], [2.434, 2.153, 11.869], [4.196, 0.308, 22.121], [5.564, 0.311, 23.595], [0.362, 5.561, 21.64], [8.333, 2.058, 21.832], [5.564, 7.31, 23.598], [0.394, 8.887, 19.488], [0.361, 9.06, 21.638], [7.373, 7.386, 16.158], [6.598, 9.415, 13.947], [6.862, 5.556, 23.224], [5.612, 9.06, 21.639], [4.627, 7.354, 20.045], [6.975, 3.932, 19.684], [8.007, 3.806, 23.647], [0.445, 2.152, 19.421], [9.691, 3.777, 19.951], [7.727, 9.925, 17.38], [6.133, 4.525, 13.15], [5.829, 6.197, 16.113], [4.713, 2.025, 17.866], [2.942, 8.985, 14.716], [9.738, 2.185, 17.853], [6.004, 9.391, 16.17], [7.616, 7.523, 13.784], [9.506, 8.411, 14.671], [7.927, 1.47, 12.078], [0.285, 8.291, 16.122], [0.865, 9.928, 15.261], [6.482, 1.057, 15.645], [3.249, 7.554, 17.944], [8.987, 0.577, 14.716], [3.795, 10.305, 16.125], [8.356, 7.307, 17.761], [1.495, 4.223, 18.79], [9.305, 5.668, 17.999]]}, "structure_after_r2SCAN": {"cell_angstrom": [10.5, 10.5, 29.0], "elements": "O Si Si O O Si Si O O Si O O Si O O O O O Si O O O O O O O O O Si O O Si O O O Si Si O O O Si O O O Si O O Si O O Si Si Si O Si O O O O Si O O Si Si Si O Si Si O O O O O O Hf O Hf Hf O O O O Hf Hf O Hf O O O O O O Hf Hf O O Hf Hf O O Hf O O Hf Hf O O O O Hf Hf O O Hf O O Hf O O O O O Hf O O Hf O Hf O Hf O O O O Hf O O O Hf O O O O Hf O O Ga Ga O Dy O Dy Dy O O Ga O O Dy O O Ga O O", "tags": "01110100000101101000111101010101000000001111011110100011100101011101100111221122212122111222121122112212222111121121112212121211122222121122112111111111111111111111", "positions_angstrom": [[0.079, 10.281, 7.704], [9.086, 2.021, 11.01], [6.835, 5.924, 10.625], [1.17, 3.522, 9.84], [1.404, 2.57, 7.501], [7.0, 3.136, 9.172], [5.028, 10.358, 7.069], [2.867, 2.865, 5.39], [10.083, 4.404, 7.724], [9.795, 4.608, 6.113], [2.537, 8.238, 8.473], [8.471, 3.016, 9.871], [1.362, 2.436, 5.879], [8.748, 8.523, 11.67], [4.136, 0.525, 10.71], [9.0, 10.304, 5.545], [7.568, 7.137, 9.864], [5.268, 10.115, 8.648], [1.043, 3.939, 8.3], [8.203, 4.44, 5.762], [8.631, 9.167, 9.082], [5.462, 6.738, 11.025], [2.863, 10.287, 12.896], [0.57, 8.888, 10.237], [4.459, 1.349, 6.765], [10.524, 10.06, 12.657], [0.972, 0.906, 5.489], [3.001, 6.674, 11.9], [0.024, 10.211, 6.067], [1.29, 4.737, 12.124], [4.045, 9.175, 6.536], [3.532, 1.016, 12.144], [6.815, 3.069, 7.545], [0.403, 8.743, 5.546], [2.076, 5.134, 7.906], [9.358, 0.05, 8.757], [3.682, 5.298, 8.128], [0.218, 3.483, 5.352], [10.279, 6.094, 5.663], [7.656, 1.917, 5.426], [4.185, 5.774, 11.228], [0.523, 7.39, 12.414], [7.497, 5.538, 12.058], [4.521, 4.53, 16.084], [0.621, 7.326, 6.286], [3.793, 5.281, 9.738], [4.907, 1.411, 12.946], [5.567, 0.371, 10.016], [6.616, 9.769, 10.717], [2.228, 7.192, 6.075], [10.214, 10.157, 14.25], [4.264, 2.882, 6.237], [7.805, 0.562, 6.291], [8.265, 0.832, 7.836], [10.401, 8.746, 11.717], [6.159, 1.872, 9.775], [6.547, 4.643, 9.657], [6.435, 10.212, 6.286], [4.238, 3.925, 7.494], [1.452, 6.269, 11.654], [4.31, 6.599, 7.374], [1.137, 6.438, 10.074], [3.308, 7.849, 7.084], [1.259, 3.246, 11.431], [1.123, 7.774, 9.144], [9.709, 0.8, 10.118], [7.058, 3.302, 5.974], [7.768, 8.674, 10.322], [4.635, 4.571, 12.186], [5.545, 3.432, 5.357], [0.199, 7.421, 7.87], [10.319, 2.635, 11.849], [9.838, 7.847, 19.959], [8.32, 3.571, 16.064], [4.458, 4.319, 22.009], [0.576, 4.322, 23.484], [6.445, 9.599, 19.518], [8.547, 4.296, 17.996], [5.873, 6.074, 21.526], [3.344, 6.068, 21.721], [3.018, 0.817, 23.532], [7.213, 0.849, 19.952], [7.121, 2.568, 23.11], [3.601, 4.223, 17.988], [8.595, 6.069, 21.722], [7.122, 9.567, 23.11], [6.732, 5.283, 17.312], [10.41, 0.8, 19.8], [6.274, 6.118, 14.397], [8.267, 7.817, 23.533], [5.827, 4.322, 23.482], [5.87, 2.572, 21.524], [6.275, 3.361, 16.118], [1.873, 9.566, 23.111], [4.705, 7.934, 15.921], [2.075, 7.808, 16.168], [1.872, 6.068, 23.112], [4.459, 7.819, 22.011], [2.226, 10.051, 18.396], [6.493, 3.248, 14.083], [1.872, 2.568, 23.11], [0.576, 0.821, 23.483], [4.596, 0.993, 19.852], [9.709, 4.319, 22.01], [9.708, 7.82, 22.01], [0.576, 7.823, 23.486], [0.622, 2.572, 21.526], [7.339, 2.518, 17.897], [10.066, 8.904, 17.602], [0.473, 6.149, 19.388], [5.977, 6.065, 19.369], [3.345, 9.568, 21.722], [4.438, 6.125, 18.019], [6.738, 1.205, 13.552], [8.268, 0.817, 23.532], [1.78, 7.65, 19.294], [8.579, 1.382, 16.71], [4.622, 4.258, 19.782], [3.017, 7.815, 23.534], [3.344, 2.57, 21.72], [7.254, 7.72, 18.976], [8.594, 9.569, 21.722], [3.697, 0.831, 17.949], [3.018, 4.318, 23.535], [2.415, 2.398, 18.366], [9.708, 0.819, 22.008], [5.08, 9.718, 18.104], [6.141, 2.465, 19.514], [2.483, 2.283, 11.874], [4.457, 0.819, 22.009], [5.826, 0.823, 23.482], [0.623, 6.073, 21.527], [8.594, 2.57, 21.72], [5.826, 7.822, 23.485], [0.6, 9.388, 19.386], [0.622, 9.572, 21.526], [7.5, 7.785, 16.099], [6.722, 9.655, 13.946], [7.123, 6.068, 23.111], [5.873, 9.572, 21.527], [4.877, 7.829, 19.935], [7.247, 4.389, 19.624], [8.268, 4.318, 23.534], [0.658, 2.616, 19.306], [9.975, 4.269, 19.81], [7.776, 10.246, 17.588], [6.156, 4.764, 13.163], [5.48, 6.248, 16.084], [4.909, 2.561, 17.679], [3.126, 9.266, 14.733], [9.949, 2.568, 17.757], [6.174, 9.653, 16.145], [7.72, 7.719, 13.904], [9.692, 8.608, 14.659], [7.974, 1.526, 12.054], [0.483, 8.543, 16.077], [1.055, 10.161, 15.179], [6.711, 1.334, 15.663], [3.483, 8.082, 17.986], [9.172, 0.765, 14.789], [3.974, 10.684, 16.055], [8.526, 7.769, 17.621], [1.779, 4.853, 18.567], [9.522, 6.136, 17.863]]}, "notes_on_the_results": {"known_limit": "Where our DFT code holds a lanthanide's 4f shell in the core, it uses pslibrary's PAW files with an added f projector. That projector was set by agreement with VASP, so a repeat in VASP isn't wholly independent. "}, "run_times": ["melt and quench of 2 cells with the learned potential PET-MAD, 64 runs (164 atoms): 2,379 to 7,115 s each on 4 vCPUs (AMD EPYC, Intel Xeon).", "r²SCAN relaxation in our DFT code, 128 runs (164 atoms): 133 to 1,207 s each on 16 vCPUs (AMD EPYC, Intel Xeon).", "HSE06 single point in our DFT code, 4 runs (164 atoms): 446 to 975 s each on 16 vCPUs (AMD EPYC, Intel Xeon)."]}